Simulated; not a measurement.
{"step": "Sc(MeCp)* → Sc(cyclo[C(CH2)CHCHCHCH])* + H*", "abbreviations": {"MeCp": "methylcyclopentadienyl, C6H7"}, "face": "ScSi(010)", "about": "Part of a network of reactions for the thermal atomic layer deposition of ScSi on itself. The slab was cut from the crystal at rev-vdW-DF2's lattice (a = 3.975, b = 9.870, c = 3.658 Å), and is 7.6 Å thick, with its lowest 50% of atoms held and Sc and Si outermost. In rev-vdW-DF2 it had the lowest surface energy of 26 endings of 9 low-index faces that aren't polar, each in its smallest cell, at chemical potentials midway between those of the film's equilibria with its two neighbouring solids. In rev-vdW-DF2's tests of this slab with Cl, CO and an adatom, a finer k-mesh than the energies' moved an energy of adsorption by up to 0.01 eV (0.6%), a wider cell (where the site was the same) by 0.007 eV (0.3%), and more held layers by 0.02 eV (1.1%), where the percentages are of those energies' mean size. Its low work function can bring the program's warning of density in the vacuum, but 7.5 Å more vacuum moved the energies of HN(CH₃)₂, CH₃ and Br by at most 0.001 eV (0.1% of their binding).", "method": "Plane-wave PAW DFT in our DFT code. rev-vdW-DF2 made the structures and vibrations, from starts that learned potentials proposed, and r²SCAN+rVV10, optB88-vdW and RPBE are single points on those structures. optB88-vdW is close kin to rev-vdW-DF2, so their agreement shows little, and RPBE has no dispersion, so it binds large fragments too weakly. A star marks what is adsorbed. Each fragment is alone in its cell on a clean face, where a film that grows is crowded and rough. Energies are electronic, with no zero-point energy unless they say so. The slab is Sc32Si32, with its lowest 32 atoms held, in a cell of 1.16 nm² by 25 Å, with a dipole correction. Its k-mesh is 2×2 shifted for structures and 3×3 for energies, which are extrapolated from a Gaussian smearing of 0.2 eV. Each energy had a search for lower electronic states. rev-vdW-DF2's also tested for a magnet, and the other methods have spin only where it found one. Wavenumbers are with the slab held still, so by the reduced mass the stretch of a bond to one of its atoms is too low, by up to about half where that atom is much the lighter. Reactants and products are each at their lowest found, and apart, from runs that aren't among those timed here. Atoms count as bonded within 1.22 times the sum of their covalent radii plus 0.1 Å, and hollows of different stacking aren't told apart.", "search": "The learned potential PET-MAD began 18 scans and 40 guesses with the bonds half made, and refined the lowest, which it also tried at 24 other places. Another learned potential climbed from 32 copies of the lowest tops. DFT tried 4 of the lowest paths, and a lower one may exist. Moves between sites and conformers are taken to be faster than the step. One calculator jumped between all these structures, which is the likely cause of any warning on its trajectory's energy.", "known_errors": ["Against 15 barriers of small molecules on Ru, Rh, Ir and NiAl, derived from measurements (three are those of functionals that match molecular beams, one of them RPBE), the mean absolute error was 0.41 eV (46% of the mean size) in rev-vdW-DF2, 0.50 (55%) in r²SCAN+rVV10, 0.35 (39%) in optB88-vdW and 0.16 (18%) in RPBE. On average rev-vdW-DF2 put the 7 from the gas 0.56 eV (77%) too low, the 5 splittings on the surface 0.29 eV (31%) too low and the 3 recombinations 0.28 eV (22%) too high. In rev-vdW-DF2, 29 differences between them of over 0.2 eV (0.87 on average) were 58% off, and 86% had the right sign. So rev-vdW-DF2 missed our pass mark (0.2 eV and 25%, with differences under 50% off and 85% right in sign). RPBE met it. Trends between faces are barely tested. No measured case had a halogen, a precursor or a large ligand, or was on Mo or a silicide.", "In all 26 whole reactions that were checked against tabulated enthalpies (of metal halides, carbonyls and RuO₄), all four methods put the way from the gaseous precursor to the film too far uphill, by a mean 1.6 to 1.9 eV a molecule (47% to 57% of the mean size). Their spread doesn't show this error, and how it's shared among the steps is unknown.", "A random 162 steps were searched again on PET-MAD alone, about three times as hard and from another seed. In rev-vdW-DF2 its top was over 0.1 eV lower (about 14% of a typical barrier) in 24, and that much higher in 11. Only 10 of the lower ones were converged saddles that lead to the products, and those were at most 0.5 eV lower.", "As a test of the program alone, VASP made r²SCAN+rVV10 single points on the same structures for 1099 steps of smaller fragments without spin. Its barriers differed from our DFT code's by a mean 0.004 eV (0.6% of their mean size), and by at most 0.03."], "outcome": "The top is a saddle that was converged on DFT's forces, with a negative curvature along its mode. DFT relaxations from its two sides gave the structures before and after it. Those could stop at 0.05 eV/Å, so either may be a shelf and no true minimum.", "top_above_the_reactants_eV": {"rev-vdW-DF2": 0.46, "r²SCAN+rVV10": 0.54, "optB88-vdW": 0.48, "RPBE": 0.65, "range": "0.19 eV, 36% of their mean size (0.08 eV without RPBE)"}, "reaction_energy_eV": {"rev-vdW-DF2": -0.34, "r²SCAN+rVV10": -0.36, "optB88-vdW": -0.38, "RPBE": -0.25, "range": "0.13 eV, 39% of their mean size (0.04 eV without RPBE)", "signs": "agree"}, "rates": {"about": "By transition-state theory, at kT/h over the highest in free energy of the top and the two sides, with no tunnelling, diffusion or count of equivalent paths. Where two fragments meet, a constant is per site, and is to be multiplied by both coverages. The adsorbate's atoms vibrate harmonically on a rigid slab, with imaginary modes and those under 50 cm⁻¹ raised to that, which understates the entropy of what is loosely bound.", "°C": [200, 300, 400], "forward": {"rev-vdW-DF2_zero_point_change_to_the_top_eV": -0.17, "rev-vdW-DF2_prefactor_over_the_top_at_300_°C_per_s": "1.1e+12", "log10_rate_constant_per_s": {"rev-vdW-DF2": [8.8, 9.4, 9.9], "r²SCAN+rVV10": [8.0, 8.7, 9.3], "optB88-vdW": [8.6, 9.3, 9.7], "RPBE": [6.9, 7.8, 8.5], "range": [1.9, 1.6, 1.4], "range_without_RPBE": [0.8, 0.7, 0.6]}}, "backward": {"rev-vdW-DF2_zero_point_change_to_the_top_eV": -0.02, "rev-vdW-DF2_prefactor_over_the_top_at_300_°C_per_s": "8.2e+12", "log10_rate_constant_per_s": {"rev-vdW-DF2": [4.5, 6.0, 7.1], "r²SCAN+rVV10": [3.5, 5.2, 6.4], "optB88-vdW": [3.9, 5.5, 6.7], "RPBE": [3.6, 5.2, 6.4], "range": [1.0, 0.8, 0.7], "range_without_RPBE": [1.0, 0.8, 0.7]}}}, "in_rev-vdW-DF2": {"apart": {"Sc(MeCp)*": "Sc to 4 Sc and 1 Si; C to 1 Sc (×2); H to 1 Sc (×2)", "Sc(cyclo[C(CH2)CHCHCHCH])*": "Sc to 4 Sc and 1 Si; C to 1 Sc (×2); H to 1 Sc (×2)", "H*": "H to 2 Sc"}, "along_the_path": {"before": {"eV_against_the_top_on_the_structures_mesh": -0.49, "parting_C2–H3_Å": 1.1, "bonded": "Sc to 4 Sc and 1 Si; C to 1 Sc (×2); H to 1 Sc (×2)"}, "top": {"eV_against_the_top_on_the_structures_mesh": 0.0, "parting_C2–H3_Å": 1.57, "bonded": "Sc to 4 Sc and 1 Si; C to 1 Sc (×2); H to 1 Sc"}, "after": {"eV_against_the_top_on_the_structures_mesh": -1.55, "parting_C2–H3_Å": 3.51, "bonded": "Sc to 4 Sc and 1 Si; C to 1 Sc (×2); H to 1 Sc (×2)"}}, "at_the_top": {"bonds_to_the_slab_Å": {"Sc1–Si(s)": [2.64], "Sc1–Sc(s)": [3.24, 3.31, 3.41, 3.45], "C11–Sc(s)": [2.68], "C13–Sc(s)": [2.56], "H14–Sc(s)": [2.27]}, "own_bonds_Å": {"Sc1–C2": 2.52, "Sc1–H3": 1.98, "Sc1–C6": 2.21, "C2–C6": 1.43, "Sc1–C7": 2.37, "C6–C7": 1.46, "Sc1–C9": 2.55, "C7–C9": 1.4, "Sc1–C11": 2.5, "C9–C11": 1.42, "Sc1–C13": 2.3, "C6–C13": 1.48, "C11–C13": 1.48}, "bader_charge_e": -0.29, "bader_charges_e": {"Sc1": 1.21, "C2": -0.1, "C6": -0.13, "C7": -0.18, "C9": -0.11, "C11": -0.31, "C13": -0.37}, "work_function_eV": {"clean": 2.93, "with_it": 3.03}, "d_band_centre_of_the_bonded_atoms_when_clean_eV": 1.38, "moment_of_the_cell_μB": 0.78, "largest_move_of_a_slab_atom_Å": 0.13, "wavenumbers_cm-1": "987i 68 71 100 118 139 169 239 289 315 371 412 456 575 638 689 738 763 765 827 864 890 924 935 980 1018 1048 1055 1146 1209 1259 1321 1384 1402 1408 1441 2795 2917 3003 3078 3100 3116", "structure_Å": "Sc1 0.00 0.00 2.10; C2 1.31 1.61 3.53; H3 1.76 0.89 2.22; H4 1.88 1.10 4.32; H5 1.79 2.52 3.17; C6 -0.12 1.59 3.63; C7 -0.84 0.50 4.26; H8 -0.48 -0.09 5.10; C9 -2.05 0.30 3.58; H10 -2.80 -0.46 3.83; C11 -2.15 1.20 2.49; H12 -3.11 1.51 2.04; C13 -0.95 2.06 2.50; H14 -1.03 3.14 2.24; Si(s) -0.14 0.11 -0.53; Sc(s) -2.80 0.16 0.10; Sc(s) 2.54 0.14 0.09; Sc(s) 0.12 -2.57 0.02; Sc(s) -0.35 2.75 0.11"}}, "run_times": ["a search for a fragment's poses with the learned potential PET-MAD (78 atoms): 1,142 s on 16 vCPUs (Intel Xeon).", "a search for a step's saddles with the learned potential PET-MAD (78 atoms): 634 s on 16 vCPUs (AMD EPYC).", "rev-vdW-DF2 search for a saddle and its ends in our DFT code, with the learned potential PET-MAD choosing the steps, 2 runs (78 atoms): 2,044 to 3,121 s each on 16 vCPUs (AMD EPYC, Intel Xeon).", "rev-vdW-DF2 relaxation of a slab in our DFT code (64 atoms): 66 s on 16 vCPUs (Intel Xeon).", "rev-vdW-DF2 single point on a slab in our DFT code, with a search for lower electronic states, 3 runs (64 to 78 atoms): 26 to 1,371 s each on 16 vCPUs (AMD EPYC, Intel Xeon).", "r²SCAN+rVV10 single point on a slab in our DFT code, with a search for lower electronic states, 2 runs (64 to 78 atoms): 99 to 391 s each on 16 vCPUs (AMD EPYC).", "optB88-vdW single point on a slab in our DFT code, with a search for lower electronic states, 2 runs (64 to 78 atoms): 34 to 255 s each on 16 vCPUs (AMD EPYC).", "RPBE single point on a slab in our DFT code, with a search for lower electronic states, 2 runs (64 to 78 atoms): 48 to 509 s each on 16 vCPUs (Intel Xeon).", "searches for saddles and their ends with a learned potential, and not DFT (78 atoms): 17 s on one shared H100.", "rev-vdW-DF2 force constants of an adsorbate by finite differences in our DFT code, 3 runs (78 atoms): 727 to 1,041 s each on 16 vCPUs (AMD EPYC, Intel Xeon)."]}